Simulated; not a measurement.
{"series": "CHCHCCHC*, on the clean faces of conductors", "what_changes": "the face", "about": "These values are gathered from the members' own records, and the series may have further members that aren't given here. A pair of members is compared in the methods that have both. The methods disagree on it if two put it in opposite orders, each by more than any stated margin, and it's otherwise too close to tell if one is within that margin. Signs are counted likewise. A percentage is null where the mean size is within the margin. Agreement between methods doesn't show that they're right.", "quantities": [{"quantity": "the energy of 5 CH4(g) → CHCHCCHC* + 8.5 H2(g), in eV", "methods_and_checks": ["Plane-wave PAW DFT. rev-vdW-DF2 made the structures and vibrations, from starts that learned potentials proposed, and r²SCAN+rVV10, optB88-vdW and RPBE are single points on those structures. optB88-vdW is close kin to rev-vdW-DF2, so their agreement shows little, and RPBE has no dispersion, so it binds large fragments too weakly. A star marks what is adsorbed. Each fragment is alone in its cell on a clean face, where a film that grows is crowded and rough. Energies are electronic, with no zero-point energy unless they say so. Against 9 binding energies of H, O and small molecules on Ru, Rh and Ir, derived from measurements, the mean absolute error was 0.33 eV (29% of the mean size) in rev-vdW-DF2, 0.49 (43%) in r²SCAN+rVV10, 0.33 (29%) in optB88-vdW and 0.29 (25%) in RPBE. In rev-vdW-DF2, all of them were too strong. RPBE's error is mostly that of NH₃ and two alkanes, which it binds too weakly or not at all. In rev-vdW-DF2, 7 differences between them of over 0.2 eV (0.61 on average) were 25% off, and 100% had the right sign. So rev-vdW-DF2 missed our pass mark (0.2 eV and 25%, with differences under 50% off and 85% right in sign). Trends between faces are barely tested. No measured case had a halogen, a precursor or a large ligand, or was on Mo or a compound."], "members": [{"member": "C49-TiSi₂(021)", "rev-vdW-DF2": 5.27, "r²SCAN+rVV10": 6.03, "optB88-vdW": 5.28, "RPBE": 7.05}, {"member": "Co(0001)", "note": "It changes the cell's moment by -3.9 μB in rev-vdW-DF2, but by -1.7 in r²SCAN+rVV10, so their magnetic states may differ.", "rev-vdW-DF2": 5.5, "r²SCAN+rVV10": 6.65, "optB88-vdW": 5.66, "RPBE": 7.58}, {"member": "CoSi₂(110)", "rev-vdW-DF2": 5.43, "r²SCAN+rVV10": 5.88, "optB88-vdW": 5.47, "RPBE": 7.08}, {"member": "HfSi(210)", "rev-vdW-DF2": 5.45, "r²SCAN+rVV10": 6.22, "optB88-vdW": 5.48, "RPBE": 7.21}, {"member": "Ir(100)", "rev-vdW-DF2": 4.09, "r²SCAN+rVV10": 4.44, "optB88-vdW": 4.24, "RPBE": 5.93}, {"member": "Ni(111)", "rev-vdW-DF2": 5.66, "r²SCAN+rVV10": 6.33, "optB88-vdW": 5.79, "RPBE": 7.59}, {"member": "NiAl(100)", "rev-vdW-DF2": 5.13, "r²SCAN+rVV10": 5.8, "optB88-vdW": 4.96, "RPBE": 6.59}, {"member": "tetragonal MoSi₂(110)", "rev-vdW-DF2": 5.32, "r²SCAN+rVV10": 6.03, "optB88-vdW": 5.38, "RPBE": 7.1}, {"member": "η₂-CuAl(001)", "rev-vdW-DF2": 6.94, "r²SCAN+rVV10": 7.77, "optB88-vdW": 6.78, "RPBE": 8.43}], "agreement": {"margin": 0.05, "all methods but RPBE": {"on_each_member's_sign": {"agree": 9, "disagree": 0}, "on_each_pair's_order": {"agree": 30, "disagree": 3, "too_close_to_tell": 3}}, "all methods": {"on_each_member's_sign": {"agree": 9, "disagree": 0}, "on_each_pair's_order": {"agree": 30, "disagree": 3, "too_close_to_tell": 3}}, "r²SCAN+rVV10 against rev-vdW-DF2": {"on_each_member's_sign": {"agree": 9, "disagree": 0}, "on_each_pair's_order": {"agree": 30, "disagree": 3, "too_close_to_tell": 3}, "mean_difference": 0.707, "mean_absolute_difference_as_percent_of_the_mean_size": 13.0, "mean_absolute_difference_in_changes_between_members_as_percent_of_their_mean_size": 34.1}, "optB88-vdW against rev-vdW-DF2": {"on_each_member's_sign": {"agree": 9, "disagree": 0}, "on_each_pair's_order": {"agree": 33, "disagree": 0, "too_close_to_tell": 3}, "mean_difference": 0.0278, "mean_absolute_difference_as_percent_of_the_mean_size": 1.9, "mean_absolute_difference_in_changes_between_members_as_percent_of_their_mean_size": 18.6}, "RPBE against rev-vdW-DF2": {"on_each_member's_sign": {"agree": 9, "disagree": 0}, "on_each_pair's_order": {"agree": 30, "disagree": 0, "too_close_to_tell": 6}, "mean_difference": 1.75, "mean_absolute_difference_as_percent_of_the_mean_size": 32.3, "mean_absolute_difference_in_changes_between_members_as_percent_of_their_mean_size": 30.9}}}]}